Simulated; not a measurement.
{"formula": "Al2O3", "space_group": "R-3c", "property": "point defect", "of": {"defect": "interstitial Ru"}, "method": {"name": "HSE06 supercell at one k-point, with the atoms relaxed from where r²SCAN left them after a search in PBEsol, and corrected for its size, with r²SCAN's changes of energy in a larger supercell of 190 atoms", "program": "VASP 6.6.1, with our DFT code for the band gap and the permittivities, and pydefect 0.10.1 for the correction", "known_error": "Twelve levels of V to Ni in five semiconductors, none an oxide or halide, lay 0.2 eV too near the valence band on average and up to 0.75; those tests had no larger supercell, no relaxation in the hybrid and no 4d or 5d guest. This method failed a later check on impurities of many sorts, though it would have passed without the cases in Ge. It missed 11 of 52 measured levels, and we allowed at most a fifth. With each missed one put at a band edge, it was off by 17% of the gap on average, and a guess of mid-gap by 24%. That leaves out 54 more, which it hadn't settled or hadn't been run for. Of the 33 in hosts other than Ge it missed 2, and was off by 9%, against that guess's 24%."}, "notes": ["Charges from +4 to −4 were calculated, in a supercell of 80 atoms whose images lie 9.5 Å apart. There, at one mean-value k-point, away from Γ, VASP relaxed 21 defect structures with PBEsol, and then, with r²SCAN, the best at each charge that the defect held. A relaxation stops, often at its first step in the second functional, once it is predicted to gain under 4 meV more in the first or 8 meV in the second, and that gain is counted. One that runs out of steps may have up to 50 meV left. The size correction (after Kumagai and Oba) uses a static permittivity of 9.3 to 11.3 by axis.", "VASP then relaxed the perfect cell and nine of the defect's structures in HSE06, on the same lattice. The perfect cell's atoms hardly moved. The valence-band top is the perfect cell's highest level, moved by r²SCAN's step from its k-point to the true top, and the gap of 8.1 eV is HSE06's by our DFT code.", "Each charge's spin was chosen at a k-point that splits degenerate levels, and in PBEsol unless another came close there, so a higher one may be the true one. Only its likeliest places were calculated, so a lower one may have been missed. Only the nearest neighbours are listed, so longer bonds may be left out.", "The remaining notes are on the crystal's structure and ground state.", "The gap in r²SCAN is typically 20 to 30% too narrow, by our tests."], "caution": "Some of these results are doubtful; see the notes after them.", "values": {"host_band_gap_eV": 8.09, "stable_charges": [4, 3, 2, 1, 0, -2, -4], "further_charges_may_be_stable": true, "transition_levels": [{"charges": "+4/+3", "above_valence_band_eV": 0.42, "below_conduction_band_eV": 7.68}, {"charges": "+3/+2", "above_valence_band_eV": 1.7, "below_conduction_band_eV": 6.4}, {"charges": "+2/+1", "above_valence_band_eV": 5.42, "below_conduction_band_eV": 2.67}, {"charges": "+1/0", "above_valence_band_eV": 6.29, "below_conduction_band_eV": 1.81}, {"charges": "0/-2", "above_valence_band_eV": 6.56, "below_conduction_band_eV": 1.54}, {"charges": "-2/-4", "above_valence_band_eV": 8.02, "below_conduction_band_eV": 0.07}], "capture_of_a_carrier": {"charge_before": 1, "captures": "hole", "zero_phonon_line_eV": 5.42, "relaxation_energy_eV": 1.71, "mean_phonon_energy_meV": 81, "huang_rhys_factor": 21.1, "classical_barrier_to_nonradiative_capture_eV": 2.01, "emission_peak_if_radiative_eV": 3.71, "emission_width_at_300_K_eV": 0.92}}, "structure": {"cell": {"a": 4.759, "c": 12.995}, "sites": [["Al", "12c", 0, 0, 0.1481], ["O", "18e", 0.3064, 0, 0.25]], "relaxed_in": "r²SCAN", "starting_structure": "a measured one from the Crystallography Open Database"}, "ground_state": {"method": "r²SCAN", "program": "our DFT code", "energy_above_hull_meV_per_atom": 0, "magnetic_order": "none"}, "notes_on_the_results": {"notes": ["With r²SCAN, VASP also relaxed the states that are stable or nearly so in a larger supercell, of 190 atoms whose images lie 12.7 Å apart, and corrected them likewise. That changed their energies by −0.12 eV at +4, −0.11 eV at +3, −0.07 eV at +2, −0.06 eV at +1, −0.21 eV at 0, −0.25 eV at −1, −0.39 eV at −2, −0.44 eV at −3 and +0.01 eV at −4. HSE06 wasn't run in that cell, and its energies at those charges are given the same changes. A still larger cell might move a level by up to as much again, either way.", "As the Fermi level rises through the gap, the defect's charge goes from +4 to +3, then +2, then +1, then 0, then −2, then −4. (+4/+3) lies 0.42 eV above the valence-band top and 7.68 eV below the conduction-band bottom. (+3/+2) lies 1.70 eV above the valence-band top and 6.40 eV below the conduction-band bottom. (+2/+1) lies 5.42 eV above the valence-band top and 2.67 eV below the conduction-band bottom. (+1/0) lies 6.29 eV above the valence-band top and 1.81 eV below the conduction-band bottom. (0/−2) lies 6.56 eV above the valence-band top and 1.54 eV below the conduction-band bottom. It takes more than one electron at once, but there the charge −1 lies 0.07 eV higher, so near that a negative U isn't shown. (−2/−4) lies 8.02 eV above the valence-band top and 0.07 eV below the conduction-band bottom. It takes more than one electron at once (negative U), and there the charge −3 lies 0.41 eV higher.", "Counting from the valence-band top, the study from r²SCAN's energies, in the same gap, has (+4/+3) at 0.83 eV; (+3/+2) at 1.87 eV; (+2/+1) at 5.49 eV; (+1/0) at 6.34 eV; (0/−2) at 6.57 eV.", "At a charge of +2, it has 6 O at 2.04 Å and 2 Al at 2.27 Å. At a charge of +1, with one unpaired electron and 80% of the atoms' spin on one Ru, it has 6 O at 2.08 to 2.23 Å and 2 Al at 2.24 Å. At a charge of +3, with one unpaired electron and 85% of the atoms' spin on one Ru, it has 6 O at 1.98 to 2.01 Å and 2 Al at 2.31 Å. At a charge of 0, it has 5 O at 2.03 to 2.32 Å and 2 Al at 2.15 to 2.30 Å. At a charge of +4, with two unpaired electrons and 79% of the atoms' spin on one Ru, it has 6 O at 1.94 Å and 2 Al at 2.35 Å.", "The defect's own relaxation in HSE06 gained 0.02 eV at +4, 0.03 eV at +3, 0.03 eV at +2, 0.02 eV at +1, 0.01 eV at 0, 0.02 eV at −1, 0.02 eV at −2, 0.04 eV at −3 and 0.05 eV at −4.", "At a charge of +1 the defect can capture a hole from the valence-band top, which frees 5.42 eV. The atoms then move, by 1.5 amu^½ Å in mass-weighted distance, and give 1.71 eV to phonons, so the emission peaks at 3.71 eV. Of that relaxation, 0.50 eV is the correction for the cell's size, mostly for the ions' polarisation beyond it. The motion and its forces are only those within the cell. By the forces that set off that motion, the phonons' mean energy is 81 meV, and so the Huang–Rhys factor is 21. That makes the band 0.88 eV wide at half its height in the cold, and 0.92 eV at 300 K. The two states' parabolas cross 2.0 eV up, which is the classical barrier to capture without light. Any error in HSE06's gap passes into these energies. Stiff modes rule the phonons' mean energy, so the Huang–Rhys factor is a lower bound. This isn't the light of a transition within Ru's own d or f shells, which wasn't calculated. In our one test, HSE06 put the emission of C in GaN 0.6 eV too low.", "Where Ru has a partly filled d or f shell, its levels are less sure, since its starting structures and spins come from semilocal functionals, and a hybrid too can misplace such a shell. That near the conduction-band bottom, and at so high a charge, (−2/−4) may not lie in the gap at all, given the error of the correction for the cell's size.", "In the study in r²SCAN, the last hole at a charge of +4 is bound hardly more deeply, if at all, than one that traps itself in the perfect crystal, which gains 0.81 eV with its self-interaction avoided. So it may belong or pass to the host, and that charge may not be stable. HSE06 often makes so wide a gap too narrow, by a few tenths of an eV or, in the widest, by over 2 eV, so levels may lie further from one edge or both than is given, and one just inside the true gap may be missed.", "The functionals r²SCAN, HSE06 and DD-RSH-CAM agree that this defect can turn positive (a donor level) or negative (an acceptor level), but not on its charges: in r²SCAN it is stable at a charge of +4, +3, +2, +1, 0 and −2; in HSE06 and DD-RSH-CAM at +4, +3, +2, +1, 0, −2 and −4. A level counts here however deep it is, and needn't dope the crystal. Further charges may be stable in each. Of the levels that can be compared, (+4/+3) differs most: r²SCAN, HSE06 and DD-RSH-CAM put it 10%, 5% and 16% of the way up their gaps, and differ by 11% of the gap. These results aren't independent: each hybrid starts from r²SCAN's structures and spins and tries no other charge, and r²SCAN takes HSE06's band edges.", "Across a series of dopants between the atoms in this crystal, r²SCAN, HSE06 and DD-RSH-CAM agree on the trend of the levels that all three give as values. Among 8 dopants, 30 pairs of those levels have the same charges and lie at least 5% of the gap apart in some functional, and all three put 30 of these pairs in the same order. That leaves out any level that one of them doesn't settle, on which they may agree less. On whether a dopant can turn positive, negative, both or neither anywhere in the gap, they agree for 8 of the 8 whose stable charges all three give."]}, "run_times": {"this_property": ["Our DFT code, r²SCAN single point (10 atoms, 100 k-points): 6 s on 4 vCPUs (Intel Xeon).", "Our DFT code, HSE06 single point with band energies (10 atoms, 4×4×4 k-mesh, bands at 1 k-point): 9 s on 16 vCPUs (AMD EPYC).", "Our DFT code, r²SCAN single point with band energies (10 atoms, 6×6×6 k-mesh, bands at 4 k-points): 5 s on 4 vCPUs (Intel Xeon).", "Our DFT code, r²SCAN DFPT Γ-point phonons, permittivity and Born charges with their ground state (10 atoms, 100 k-points, further k-points of its own for the field's response): 9 s on 16 vCPUs (AMD EPYC).", "pydefect, finite-size charge corrections, 45 runs: 2 to 4 s each on 4 vCPUs (AMD EPYC), summing to 1.9 min.", "Its runs, timed or not, include those on the perfect crystal, and the semilocal search for the defect's structures."]}}